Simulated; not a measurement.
{"formula": "Mg2HgZnSe4", "space_group": "I-42m", "property": "point defect", "of": {"defect": "Li on Mg's site"}, "method": {"name": "r²SCAN+rVV10 supercell at one k-point, searched from several starting structures in PBEsol, corrected for its size, and set against HSE06's band edges", "program": "VASP 6.6.1, with our DFT code for the band edges and the permittivity, and pydefect 0.10.1 for the correction", "known_error": "Twenty-four acceptors' levels were 0.26 eV from measured ones on average, and mostly too deep, and localised holes were up to 0.8 eV too deep; formation energies were 0.5 eV off for Schottky and Frenkel pairs, nearly all in halides, and a like calculation of neutral oxygen vacancies was 0.8 eV off."}, "notes": ["Charges from +1 to −1 were calculated, in a supercell of 48 atoms whose images lie 11.1 Å apart. There, at one mean-value k-point, away from Γ, VASP relaxed ten defect structures with PBEsol, and then, with r²SCAN+rVV10, the best at each charge that the defect held. A relaxation stops, often at its first step in the second functional, once it is predicted to gain under 4 meV more in the first or 8 meV in the second, and that gain is counted. One that runs out of steps may have up to 50 meV left. The size correction (after Kumagai and Oba) uses a static permittivity of 9.8 to 10.1 by axis.", "The remaining notes are on the crystal's structure and ground state.", "The gap in r²SCAN+rVV10 is typically 20 to 30% too narrow, by our tests.", "With spin–orbit coupling a gap in r²SCAN+rVV10 is usually too narrow, so it needn't be nearer the real one than the gap without."], "caution": "Some of these results are doubtful; see the notes after them.", "structure": {"cell": {"a": 5.936, "c": 11.681}, "sites": [["Mg", "4d", 0, 0.5, 0.25], ["Hg", "2a", 0, 0, 0], ["Zn", "2b", 0, 0, 0.5], ["Se", "8i", 0.2338, 0.2338, 0.3747]], "relaxed_in": "r²SCAN+rVV10", "starting_structure": "a calculated one from the Alexandria database"}, "values": {"host_band_gap_eV": 2.13, "stable_charges": [1, 0, -1], "transition_levels": [{"charges": "+1/0", "above_valence_band_eV": null, "below_conduction_band_eV": null}, {"charges": "0/-1", "above_valence_band_eV": 0.45, "below_conduction_band_eV": 1.69}], "formation_energy_with_fermi_level_at_valence_band_top_eV": {"+1": 0.79, "0": 0.97, "-1": 1.42}, "formation_energy_with_fermi_level_in_mid_gap_eV": 0.35, "growth_for_these_energies": {"favours_the_defect": "most", "chemical_potentials_from_elements_at_0_K_eV": {"Li": -2.1, "Mg": -2.88}, "in_equilibrium_with": ["the phases into which the crystal would decompose, in its place", "solid MgSe from the Materials Project", "solid Li₂Se from the Materials Project", "solid MgSe₂ from the Materials Project"]}, "unpaired_electrons": {"+1": 0, "0": 1, "-1": 0}}, "ground_state": {"method": "r²SCAN+rVV10", "program": "our DFT code", "energy_above_hull_meV_per_atom": 29, "magnetic_order": "none"}, "notes_on_the_results": {"notes": ["Aligned by the mean electrostatic potential, HSE06's valence-band top lies 0.31 eV below r²SCAN+rVV10's, and its conduction-band bottom 0.21 eV above r²SCAN+rVV10's, whose gap is 1.61 eV with the supercell's settings. These values leave out spin–orbit coupling, which narrows the ground state's gap by 0.11 eV. Unless it is said below, a deep level stays put while those edges move, so its depth changes by that edge's shift.", "The level (+1/0) isn't settled, since if the localised hole comes out too deep, it comes out too near the valence band. The crossing (+1/−1) doesn't depend on that, and lies 0.32 eV above the valence-band top. At the level (0/−1) the hole is localised on a single Se (one with 1 Hg, 1 Li, 1 Mg and 1 Zn neighbours), though it is at the point of spreading. Its energy is taken from the orbital that it empties, in the distorted cell with that orbital filled, since r²SCAN would spread it out, and moves with the valence-band top from r²SCAN to HSE06. In our tests holes that spread this far over their neighbours came out 0.2 to 0.3 eV too deep in a cell of the usual size.", "At a charge of −1, it has 4 Se at 2.49 Å, where Mg had 4 Se at 2.56 Å. At a charge of +1, it has 4 Se at 2.37 to 2.52 Å, where Mg had 4 Se at 2.56 Å, and lies 0.5 Å off the site, and one Se atom has moved 1.1 Å off its site, and two Se have formed a bond of 2.43 Å. At a charge of 0 the defect has the localised hole. 36% of its orbital is on one Se, with 16% in all on two more Se nearby. The first Se's bond to Zn, of 2.42 Å, lengthens by 0.04 Å, its bond to Li, of 2.49 Å, lengthens by 0.31 Å, its bond to Mg, of 2.53 Å, lengthens by 0.06 Å, and its bond to Hg, of 2.63 Å, lengthens by 0.05 Å. The Se moves 0.25 Å relative to those neighbours.", "These energies put the crystal 29 meV per atom above its competing phases of other formulas, which is within the functional's error, so it is taken as level with them, which narrows the chemical potentials' range or fixes them.", "The following capture's numbers are only for information, and aren't settled, since the carrier is loosely trapped, and in GaN such a one's emission came out 0.8 eV too low. At a charge of 0 the defect can capture an electron from the conduction-band bottom, which frees 1.69 eV. The atoms then move, by 3.8 amu^½ Å in mass-weighted distance, and give 0.33 eV to phonons, so the emission peaks at 1.35 eV. Of that relaxation, 0.12 eV is the correction for the cell's size, mostly for the ions' polarisation beyond it. The motion and its forces are only those within the cell. By the forces that set off that motion, the phonons' mean energy is 27 meV, and so the Huang–Rhys factor is 12. That makes the band 0.23 eV wide at half its height in the cold, and 0.32 eV at 300 K. The two states' parabolas cross 1.4 eV up, which is the classical barrier to capture without light. Any error in HSE06's gap passes into these energies.", "These numbers aren't settled, and are only for information. Counted from the valence-band top, the runs put the level (+1/0) at 0.18 eV.", "With the Fermi level less than 0.72 eV below the conduction-band bottom its energy is below zero, so it would form until it had pushed the Fermi level back.", "The charge 0 is stable by only 0.13 eV, which is within this method's error, so it may not be stable at all. This Li has no valence electron left to give once the defect's charge is −1, so at +1 the further holes are on the host's atoms. Only the nearest neighbours are listed, so longer bonds may be left out."]}, "run_times": {"this_property": ["Our DFT code, r²SCAN single point, 2 runs (8 atoms): 8 s (75 k-points) and 9 s (200 k-points) on 4 vCPUs (Intel Xeon 6975P-C).", "Our DFT code, r²SCAN single point with band energies, 3 runs (8 atoms): from 9 s (75 k-points, bands at 3 k-points) to 15 s (75 k-points, bands at 49 k-points) on 4 vCPUs, summing to 33 s.", "Our DFT code, HSE06 single point (8 atoms, 75 k-points): 30 s on 16 vCPUs (AMD EPYC).", "Our DFT code, r²SCAN DFPT Γ-point phonons, permittivity and Born charges with their ground state (8 atoms, 75 k-points, 7×7×7 k-mesh for the density and further k-points of its own for the field's response): 88 s on 4 vCPUs (AMD EPYC 9R45).", "pydefect, finite-size charge corrections, 13 runs: 2 to 3 s each on 4 vCPUs, summing to 31 s.", "Its runs, timed or not, include those on the perfect crystal, and any on an element, but not those behind its hull of competing phases."]}}